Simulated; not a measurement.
{"formula": "YAsP4", "space_group": "P2_1/m", "property": "surface energy and band edges", "of": {"face": "(1 0 -1)", "termination": "As (out of YAs), with Y (out of YAs) at 1.08 Å and 2 P at 1.18 Å beneath it as cut"}, "method": {"name": "r²SCAN on a slab, with HSE06 for the band edges that are marked so", "program": "dft", "known_error": "In our tests on ten faces, ionisation energies were on average 0.4 eV off in HSE06 and 0.8 in r²SCAN, and up to 1.1 and 1.7 too low (MgO), and seven faces' affinities 0.3 and 0.4 eV off on average, and up to 0.9 and 1.2; the surface energy is untested."}, "notes": ["The band edges are the crystal's own, and leave out the face's states in the gap.", "The cut isn't flat, but goes round some atoms.", "The cut breaks 6.4 Y–P (3.02 Å), 3.2 P–P (2.18 Å) and 3.2 Y–As (3.06 Å) bonds per nm², for the two new faces together.", "The slab is bare and stoichiometric. A learned potential (PET-OMat) chose its cut and starting positions, from which r²SCAN relaxed it, with its middle held. A reconstruction may have been missed."], "caution": "The crystal's structure or ground state is in some doubt; see the notes after the results.", "structure": {"cell": {"a": 5.004, "b": 9.553, "c": 5.418, "beta": 101.84}, "sites": [["Y", "2e", 0.014, 0.25, 0.1562], ["As", "2e", 0.7368, 0.25, 0.6109], ["P", "4f", 0.2887, 0.0255, 0.9042], ["P", "4f", 0.3827, 0.0886, 0.5481]], "relaxed_in": "r²SCAN", "starting_structure": "a calculated one, made by putting other elements into a structure from the Materials Project or the Crystallography Open Database and relaxing it with the learned potential PET-OMat", "slab": {"atoms": 60, "thickness_A": 20.2, "surface_cell": {"a": 6.58, "b": 9.55, "gamma": 90.0}}}, "values": {"surface_energy_J_per_m2": 0.77, "ionisation_energy_eV": 5.01, "electron_affinity_eV": 4.57, "ionisation_energy_hse06_eV": 5.27, "electron_affinity_hse06_eV": 4.48, "gap_at_face_eV": 0.24, "filled_surface_states_above_valence_top_eV": 0.19, "tensile_surface_stress_averaged_over_directions_N_per_m": 1.1, "outer_atoms_move_out_from_slab_middle_A": {"As": 0.31}}, "ground_state": {"method": "r²SCAN", "program": "dft", "energy_above_hull_meV_per_atom": 15, "magnetic_order": "none"}, "notes_on_the_results": {"notes": ["Relaxing forms new P–P bonds of 2.31 Å in place of severed ones.", "The remaining notes are on the crystal's structure and ground state.", "In r²SCAN, a gap as narrow as this crystal's is often half the real one, or less."]}, "run_times": {"this_property": ["The learned potential PET-OMat, first guess at the structure, which DFT may not use (12 atoms): 8 s on 4 vCPUs (Intel Xeon).", "The learned potential PET-OMat, screening and relaxations of candidate slabs, 4 runs (at most 128 atoms): from 75 s (1 face) to 4.4 min (14 faces) on 16 vCPUs, summing to 9.0 min.", "r²SCAN relaxation in a fixed cell (36 atoms, 12 k-points, cell with vacuum, 5 steps): 1.8 min on 4 vCPUs (Intel Xeon Platinum 8488C).", "r²SCAN relaxation in a fixed cell, 7 runs (cell with vacuum): from 36 s (24 atoms, 25 k-points, 7 steps) to 3.5 min (72 atoms, 15 k-points, 11 steps) on 16 vCPUs (Intel Xeon), summing to 8.3 min.", "r²SCAN single point, 7 runs: from 15 s (24 atoms, 12 k-points, cell with vacuum) to 59 s (36 atoms, 15 k-points, cell with vacuum) on 4 vCPUs (Intel Xeon), summing to 3.2 min.", "r²SCAN single point, 12 runs: from 10 s (12 atoms, 770 k-points) to 2.4 min (36 atoms, 110 k-points, cell with vacuum) on 16 vCPUs, summing to 7.7 min.", "r²SCAN single point with band energies, 4 runs (cell with vacuum): from 58 s (36 atoms, 36 k-points, bands at 38 k-points) to 2.7 min (72 atoms, 18 k-points, bands at 22 k-points) on 16 vCPUs (Intel Xeon), summing to 6.3 min.", "r²SCAN single point with band energies, 2 runs (12 atoms, bands at 1 k-point): 14 s (64 k-points) and 18 s (90 k-points) on 4 vCPUs (Intel Xeon).", "HSE06 single point with band energies (12 atoms, 64 k-points, bands at 4 k-points): 32 s on 16 vCPUs (Intel Xeon).", "HSE06 single point, 4 runs (cell with vacuum): from 42 s (24 atoms, 12 k-points) to 77 s (48 atoms, 6 k-points) on 16 vCPUs, summing to 4.2 min.", "Together these used 10 vCPU-hours.", "These runs were for 4 cuts of its faces together."]}}